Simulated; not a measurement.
{"formula": "GaSn4Sb5", "space_group": "R3m", "property": "Mössbauer parameters", "of": {"nucleus": "121Sb"}, "method": {"name": "r²SCAN+rVV10", "program": "dft", "known_error": "In our tests its isomer shifts missed 16 measured ones by 0.5 mm/s on average, and its quadrupole couplings missed 83 measured ones of various elements, three of them Sb's, by 10% in the median."}, "notes": ["The parameters are for atoms at rest. Velocities are for the γ ray of 37.13 keV. The coupling is eQVzz, for the ground level's tabulated quadrupole moment Q of −543 mb (Stone, IAEA, INDC(NDS)-0833, 2021). A site's number counts its element's sites in the structure's order.", "The isomer shift is against InSb, from the density at the nucleus by a straight line that is fitted to the measured shifts of 16 sites. In our tests that line put InSb itself at +0.47 mm/s, and not at zero. How well it ranks similar crystals hasn't been tested.", "Spin–orbit coupling is left out, which can move the gradients at and beside Sn and Sb. In our tests it moved some heavy elements' by next to nothing, and Bi's in Bi₂Se₃ by over half.", "The remaining notes are on the crystal's structure and ground state.", "With spin–orbit coupling a gap in r²SCAN+rVV10 is usually too narrow, so it needn't be nearer the real one than the gap without."], "caution": "The crystal's structure or ground state is in some doubt; see the notes after the results.", "structure": {"cell": {"a": 4.349, "c": 68.776}, "sites": [["Ga", "3a", 0, 0, 0], ["Sn", "3a", 0, 0, 0.1952], ["Sn", "3a", 0, 0, 0.3871], ["Sn", "3a", 0, 0, 0.608], ["Sn", "3a", 0, 0, 0.8004], ["Sb", "3a", 0, 0, 0.1543], ["Sb", "3a", 0, 0, 0.3461], ["Sb", "3a", 0, 0, 0.5477], ["Sb", "3a", 0, 0, 0.7397], ["Sb", "3a", 0, 0, 0.962]], "relaxed_in": "r²SCAN+rVV10", "starting_structure": "a calculated one from the Alexandria database"}, "values": {"sites": {"Sb1": {"isomer_shift_mm_per_s": -0.01, "quadrupole_coupling_mm_per_s": -6.76, "Vzz_1e21_V_per_m2": 15.4, "asymmetry": 0, "Vzz_axis": "along c (towards a neighbouring Sn)"}, "Sb2": {"isomer_shift_mm_per_s": 0.23, "quadrupole_coupling_mm_per_s": -7.07, "Vzz_1e21_V_per_m2": 16.1, "asymmetry": 0, "Vzz_axis": "along c (towards a neighbouring Sn)"}, "Sb3": {"isomer_shift_mm_per_s": -1.95, "quadrupole_coupling_mm_per_s": 4.93, "Vzz_1e21_V_per_m2": -11.3, "asymmetry": 0, "Vzz_axis": "along c"}, "Sb4": {"isomer_shift_mm_per_s": -1.97, "quadrupole_coupling_mm_per_s": 5.48, "Vzz_1e21_V_per_m2": -12.5, "asymmetry": 0, "Vzz_axis": "along c"}, "Sb5": {"isomer_shift_mm_per_s": 0.21, "quadrupole_coupling_mm_per_s": -4.5, "Vzz_1e21_V_per_m2": 10.3, "asymmetry": 0, "Vzz_axis": "along c (towards a neighbouring Ga)"}}, "mean_isomer_shift_mm_per_s": -0.7}, "ground_state": {"method": "r²SCAN+rVV10", "program": "dft", "energy_above_hull_meV_per_atom": 125, "magnetic_order": "none"}, "notes_on_the_results": {"notes": ["By Löwdin's projections, Sb1's valence shell holds 1.56 s and 3.40 p electrons, of which the p orbital along the axis of Vzz holds 1.04 electrons, and the two across it 1.18 each on average; Sb2's valence shell holds 1.46 s and 3.34 p electrons, of which the p orbital along the axis of Vzz holds 1.03 electrons, and the two across it 1.15 each on average; Sb4's valence shell holds 1.72 s and 3.30 p electrons, of which the p orbital along the axis of Vzz holds 1.26 electrons, and the two across it 1.02 each on average. These counts move charge from anions to cations, so they compare only between sites with like neighbours, and to about 0.03 electron. In our tests such counts followed large changes of a gradient, but not always those of about 10%. In a few test crystals an s electron was worth about −19 mm/s of shift, and a p electron +1.", "The remaining notes are on the crystal's structure and ground state.", "In r²SCAN+rVV10, a gap as narrow as this crystal's is often half the real one, or less."]}, "run_times": {"this_property": ["r²SCAN+rVV10 single point with electric field gradients (10 atoms, 169 k-points): 62 s on 4 vCPUs (Intel Xeon).", "r²SCAN+rVV10 single point (10 atoms, 169 k-points): 77 s on 4 vCPUs (Intel Xeon).", "Together these used 9.3 vCPU-minutes."]}}